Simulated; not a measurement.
{"formula": "AuVTe4", "space_group": "P2_1/c", "property": "magnetic ground state among collinear orders", "method": {"name": "r²SCAN+rVV10", "program": "dft", "known_error": "On metals of V to Ni other than oxides and halides in our tests, it told rightly whether a magnet has a net moment or is an antiferromagnet in 82 of 96, made strong magnets' net moments 14% too large on average, and gave moments to 13 of 22 that have no magnetic order. Its competing phases and elements may have used any of our builds. Put on one zero, their energies agreed within 0.13 meV per atom in nine of ten, but about one magnetic run in fifty ended in another state."}, "notes": ["The moments are spins alone, and a site's is that within a sphere whose radius is about 0.4 of its atom's shortest bond.", "A label such as Te1 counts that element's sites, in the structure's order.", "The values with spin–orbit coupling rest on a further run, with no atom moved and the spins started along c. All the others leave it out.", "The polarisation is averaged over about 0.1 eV.", "Moments that are too large can reverse the polarisation's sign, as they do in iron.", "In our tests, without rVV10, r²SCAN made most magnetic metals' net moments too large, a few by over half. A weak moment can be several times too large, and even a large one may not be real."], "caution": "Some of these results are doubtful; see the notes after them.", "values": {"magnetic_order": "ferromagnetic", "kind_of_order_is_decided_in_this_method": true, "net_moment_μB_per_formula_unit": 2.16, "magnetisation_T": 0.16, "site_moments_μB": {"Au": -0.07, "V": 2.16, "Te1": -0.05, "Te2": -0.06}, "spin_polarisation_at_fermi_level_percent": 62, "with_spin_orbit": {"sizes_of_spin_moments_μB": {"V": 2.15}, "net_spin_moment_μB_per_formula_unit": 2.11}, "without_it_on_the_same_k_points": {"sizes_of_spin_moments_μB": {"V": 2.15}, "net_spin_moment_μB_per_formula_unit": 2.1}, "list_of_orders": [{"order": "parallel spins", "energy_meV_per_magnetic_atom": 0}, {"order": "spins opposed in half of the V–V pairs at 4.81 Å, all at 6.75 Å and all at 6.79 Å", "energy_meV_per_magnetic_atom": 22}, {"order": "spins opposed in half of the V–V pairs at 4.81 Å, none at 6.75 Å and all at 6.79 Å", "energy_meV_per_magnetic_atom": 26}, {"order": "spins opposed in none of the V–V pairs at 4.81 Å, half at 6.75 Å and none at 6.79 Å", "energy_meV_per_magnetic_atom": 28}, {"order": "spins opposed in all of the V–V pairs at 4.81 Å, all at 6.75 Å and none at 6.79 Å", "energy_meV_per_magnetic_atom": 61}]}, "structure": {"cell": {"a": 6.746, "b": 6.816, "c": 6.79, "beta": 90.56}, "sites": [["Au", "2a", 0, 0, 0], ["V", "2d", 0.5, 0, 0.5], ["Te", "4e", 0.1306, 0.1113, 0.6135], ["Te", "4e", 0.3924, 0.6291, 0.6252]], "relaxed_in": "r²SCAN+rVV10", "starting_structure": "a calculated one from the Alexandria database"}, "ground_state": {"method": "r²SCAN+rVV10", "program": "dft", "energy_above_hull_meV_per_atom": 52}, "notes_on_the_results": {"notes": ["By their coarse meshes of k-points, the list's energies can be several meV off.", "Another structure of this formula, one built by analogy with a form of AuCrTe₄, in space group P2/m, lies 17 meV per atom below the crystal.", "This is the lowest state found from 12 collinear starts. The list's distances and energies, per V, are from rougher runs with fewer k-points, on the structure relaxed from parallel spins. With the two compared states relaxed and with the full k-points, the best other state lies 17.9 meV per V higher. The list leaves out further states, from +31 up."]}}